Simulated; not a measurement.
{"formula": "Li2MoO3(TeO3)", "space_group": "P2_1/c", "property": "the gap and the moments in a hybrid functional", "method": {"name": "a hybrid functional, starting from the crystal as relaxed in r²SCAN", "program": "dft", "settings": {"hybrid": "r2SCANh"}, "run_in": "r²SCANh", "as_run": ["The DFT code calculated the crystal as relaxed in r²SCAN, with no atom moved, in r²SCANh, which has 10% exact exchange at every range, with the rest of exchange and correlation from r²SCAN."], "in_general": "Bands and any moments are made self-consistent in the hybrid from the ground state's magnetic order, with atoms held and without spin–orbit coupling. The less a crystal screens, the more exact exchange it needs. In our tests against 125 nonmagnetic solids' measured gaps, HSE06 was mostly nearer where PBE0 gave under 5 eV, which averaged 0.5 too wide. PBE0 was nearer above. Beyond 6.5 eV both fell short. The DFT code gives the levels and the moments, and our own scripts find the band edges among them."}, "notes": ["The DFT code calculated the crystal as relaxed in r²SCAN, with no atom moved, in r²SCANh, which has 10% exact exchange at every range, with the rest of exchange and correlation from r²SCAN."], "structure": {"cell": {"a": 5.378, "b": 13.071, "c": 8.437, "beta": 124.49}, "sites": [["Li", "4e", 0.0335, 0.0685, 0.2348], ["Li", "4e", 0.2606, 0.1458, 0.0169], ["Mo", "4e", 0.4736, 0.0892, 0.7545], ["Te", "4e", 0.1845, 0.7081, 0.9351], ["O", "4e", 0.1661, 0.055, 0.7675], ["O", "4e", 0.1943, 0.691, 0.71], ["O", "4e", 0.2179, 0.2495, 0.6908], ["O", "4e", 0.3025, 0.0209, 0.1627], ["O", "4e", 0.3107, 0.091, 0.5078], ["O", "4e", 0.3329, 0.6553, 0.4652]], "relaxed_in": "r²SCAN", "starting_structure": "a measured one from the Crystallography Open Database"}, "values": {"band_gap_by_r²SCANh_in_eV": 4.1}, "notes_on_the_results": {"notes": ["Band gap (r²SCANh): 4.10 eV, indirect, from Γ to a point near k = (0.07, 0.06, 0.43). The least direct gap is 4.19 eV, at Γ. r²SCAN's own gap is 3.36 eV, and its least direct gap is 3.46 eV. Here k is in the reciprocal axes of the conventional cell."]}, "run_times": {"this_calculation": ["r²SCANh single point with band energies (40 atoms, 12 k-points, bands at 7 k-points): 91 s on 16 vCPUs (Intel Xeon)."]}}